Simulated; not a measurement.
{"formula": "C13H12Br2N4OPb", "space_group": "P-1", "property": "electric field gradients and quadrupole couplings", "method": {"name": "r²SCAN+rVV10", "program": "dft", "known_error": "In our tests on 74 crystals, 83 quadrupole couplings of various elements lay typically 10% from the measured ones, and within 25% four times in five, though small ones can be far off."}, "notes": ["The gradients are for atoms at rest. Vzz is the tensor's principal value of largest size. A coupling is the size of eQVzz/h, for the isotope's tabulated quadrupole moment Q (Stone, IAEA, INDC(NDS)-0833, 2021). A site's number counts its element's sites in the structure's order.", "Spin–orbit coupling is left out, which can move the gradients at and beside Pb. In our tests it moved some heavy elements' by next to nothing, and Bi's in Bi₂Se₃ by over half.", "We haven't compared a gradient at Pb with measurement, so the known error doesn't cover it.", "Our tests had no ²H, and no ¹⁴N in a molecule. Where water or a CH₃, NH₃ or NH₄ group turns, a measured coupling is an average, and can be far smaller.", "The remaining notes are on the crystal's structure and ground state.", "The gap in r²SCAN+rVV10 is typically 20 to 30% too narrow, by our tests."], "caution": "Some of these results are doubtful; see the notes after them.", "values": {"sites": {"Pb": {"Vzz_1e21_V_per_m2": -4.92, "asymmetry": 0.95}, "C1": {"Vzz_1e21_V_per_m2": 2.37, "asymmetry": 0.47}, "C2": {"Vzz_1e21_V_per_m2": 2.97, "asymmetry": 0.59}, "C3": {"Vzz_1e21_V_per_m2": 2.9, "asymmetry": 0.25}, "C4": {"Vzz_1e21_V_per_m2": 3.18, "asymmetry": 0.58}, "C5": {"Vzz_1e21_V_per_m2": 3.95, "asymmetry": 0.12}, "C6": {"Vzz_1e21_V_per_m2": 3.58, "asymmetry": 0.64}, "C7": {"Vzz_1e21_V_per_m2": 3.35, "asymmetry": 0.7}, "C8": {"Vzz_1e21_V_per_m2": 2.06, "asymmetry": 0.66}, "C9": {"Vzz_1e21_V_per_m2": 3.02, "asymmetry": 0.07}, "C10": {"Vzz_1e21_V_per_m2": 0.98, "asymmetry": 0.57}, "C11": {"Vzz_1e21_V_per_m2": 3.85, "asymmetry": 0.11}, "C12": {"Vzz_1e21_V_per_m2": 3.7, "asymmetry": 0.71}, "C13": {"Vzz_1e21_V_per_m2": 2.92, "asymmetry": 0.03}, "O": {"Vzz_1e21_V_per_m2": -14.7, "asymmetry": 0.32, "isotope": "17O", "quadrupole_coupling_size_MHz": 9.11, "highest_NQR_line_MHz": 2.68}, "N1": {"Vzz_1e21_V_per_m2": -8.5, "asymmetry": 0.26, "isotope": "14N", "quadrupole_coupling_size_MHz": 4.2, "highest_NQR_line_MHz": 3.43}, "N2": {"Vzz_1e21_V_per_m2": -9.85, "asymmetry": 0.58, "isotope": "14N", "quadrupole_coupling_size_MHz": 4.87, "highest_NQR_line_MHz": 4.36}, "N3": {"Vzz_1e21_V_per_m2": -8.22, "asymmetry": 0.68, "isotope": "14N", "quadrupole_coupling_size_MHz": 4.06, "highest_NQR_line_MHz": 3.73}, "N4": {"Vzz_1e21_V_per_m2": -7.76, "asymmetry": 0.25, "isotope": "14N", "quadrupole_coupling_size_MHz": 3.83, "highest_NQR_line_MHz": 3.12}, "H1": {"Vzz_1e21_V_per_m2": 2.77, "asymmetry": 0.06, "isotope": "2H", "quadrupole_coupling_size_MHz": 0.191, "highest_NQR_line_MHz": 0.146}, "H2": {"Vzz_1e21_V_per_m2": 2.77, "asymmetry": 0.09, "isotope": "2H", "quadrupole_coupling_size_MHz": 0.192, "highest_NQR_line_MHz": 0.148}, "H3": {"Vzz_1e21_V_per_m2": 2.81, "asymmetry": 0.01, "isotope": "2H", "quadrupole_coupling_size_MHz": 0.194, "highest_NQR_line_MHz": 0.146}, "H4": {"Vzz_1e21_V_per_m2": 2.74, "asymmetry": 0.04, "isotope": "2H", "quadrupole_coupling_size_MHz": 0.189, "highest_NQR_line_MHz": 0.144}, "H5": {"Vzz_1e21_V_per_m2": 2.69, "asymmetry": 0.06, "isotope": "2H", "quadrupole_coupling_size_MHz": 0.186, "highest_NQR_line_MHz": 0.142}, "H6": {"Vzz_1e21_V_per_m2": 3.1, "asymmetry": 0.23, "isotope": "2H", "quadrupole_coupling_size_MHz": 0.215, "highest_NQR_line_MHz": 0.173}, "H7": {"Vzz_1e21_V_per_m2": 2.8, "asymmetry": 0.04, "isotope": "2H", "quadrupole_coupling_size_MHz": 0.194, "highest_NQR_line_MHz": 0.147}, "H8": {"Vzz_1e21_V_per_m2": 2.77, "asymmetry": 0.03, "isotope": "2H", "quadrupole_coupling_size_MHz": 0.191, "highest_NQR_line_MHz": 0.145}, "H9": {"Vzz_1e21_V_per_m2": 2.88, "asymmetry": 0.04, "isotope": "2H", "quadrupole_coupling_size_MHz": 0.199, "highest_NQR_line_MHz": 0.151}, "H10": {"Vzz_1e21_V_per_m2": 2.86, "asymmetry": 0.06, "isotope": "2H", "quadrupole_coupling_size_MHz": 0.198, "highest_NQR_line_MHz": 0.151}, "H11": {"Vzz_1e21_V_per_m2": 2.78, "asymmetry": 0.08, "isotope": "2H", "quadrupole_coupling_size_MHz": 0.192, "highest_NQR_line_MHz": 0.148}, "H12": {"Vzz_1e21_V_per_m2": 2.7, "asymmetry": 0.07, "isotope": "2H", "quadrupole_coupling_size_MHz": 0.187, "highest_NQR_line_MHz": 0.143}, "Br1": {"Vzz_1e21_V_per_m2": -13.1, "asymmetry": 0.47, "Vzz_axis": "at 72° to the line to its nearest atom, an H", "isotope": "79Br", "quadrupole_coupling_size_MHz": 97.7, "highest_NQR_line_MHz": 50.6}, "Br2": {"Vzz_1e21_V_per_m2": 11.0, "asymmetry": 0.56, "Vzz_axis": "at 36° to the line to its nearest atom, an H", "isotope": "79Br", "quadrupole_coupling_size_MHz": 82.1, "highest_NQR_line_MHz": 43.2}}}, "structure": {"cell": {"a": 8.211, "b": 8.58, "c": 10.857, "alpha": 101.19, "beta": 92, "gamma": 95.13}, "sites": [["Pb", "2i", 0.1199, 0.1652, 0.1659], ["C", "2i", 0.0111, 0.7827, 0.4332], ["C", "2i", 0.0656, 0.8576, 0.3368], ["C", "2i", 0.122, 0.6959, 0.4984], ["C", "2i", 0.1241, 0.5343, 0.7696], ["C", "2i", 0.1509, 0.2031, 0.5341], ["C", "2i", 0.1762, 0.3791, 0.9306], ["C", "2i", 0.1838, 0.0482, 0.6922], ["C", "2i", 0.2401, 0.4517, 0.8361], ["C", "2i", 0.2492, 0.1183, 0.5975], ["C", "2i", 0.2724, 0.643, 0.4354], ["C", "2i", 0.4024, 0.4324, 0.8071], ["C", "2i", 0.4172, 0.2726, 0.9639], ["C", "2i", 0.4917, 0.3415, 0.8719], ["O", "2i", 0.0204, 0.4631, 0.2025], ["N", "2i", 0.0287, 0.0596, 0.7235], ["N", "2i", 0.0779, 0.6711, 0.6067], ["N", "2i", 0.182, 0.5967, 0.672], ["N", "2i", 0.2625, 0.2927, 0.9932], ["H", "2i", 0.05, 0.3889, 0.9543], ["H", "2i", 0.1909, 0.8544, 0.308], ["H", "2i", 0.1997, 0.2589, 0.4601], ["H", "2i", 0.2433, 0.6034, 0.3349], ["H", "2i", 0.257, 0.9813, 0.7446], ["H", "2i", 0.3054, 0.6214, 0.6657], ["H", "2i", 0.3181, 0.5442, 0.4715], ["H", "2i", 0.371, 0.7405, 0.4505], ["H", "2i", 0.3749, 0.1053, 0.5734], ["H", "2i", 0.382, 0.6767, 0.1469], ["H", "2i", 0.4601, 0.4872, 0.7355], ["H", "2i", 0.4828, 0.1998, 0.0161], ["Br", "2i", 0.195, 0.8747, 0.9956], ["Br", "2i", 0.4505, 0.1865, 0.2972]], "relaxed_in": "r²SCAN+rVV10", "starting_structure": "a measured one from the Crystallography Open Database"}, "ground_state": {"method": "r²SCAN+rVV10", "program": "dft", "energy_above_hull_meV_per_atom": 219, "magnetic_order": "none"}, "notes_on_the_results": {"notes": ["By Löwdin's projections, Br1's p orbital along the axis of Vzz holds 1.94 electrons, and the two across it 1.78 each on average; Br2's p orbital along the axis of Vzz holds 1.77 electrons, and the two across it 1.92 each on average. These counts move charge from anions to cations, so they compare only between sites with like neighbours, and to about 0.03 electron. In our tests an imbalance of under 0.2 electron followed the gradient poorly.", "Where the asymmetry is near 1, Vzz's sign and axis say little."]}, "run_times": {"this_property": ["r²SCAN+rVV10 single point with electric field gradients (66 atoms, 60 k-points): 31 s on 16 vCPUs (AMD EPYC).", "r²SCAN+rVV10 single point (66 atoms, 60 k-points): 47 s on 16 vCPUs (AMD EPYC).", "Together these used 21 vCPU-minutes."]}}